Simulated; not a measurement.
{"formula": "BaNp(PO4)2", "space_group": "C2/c", "property": "relaxed structure and formation energy", "method": {"name": "r²SCAN", "program": "dft", "known_error": "On compounds of Pa to Cm in our tests, with or without rVV10, it missed over 50 measured formation enthalpies by 0.07 to 0.08 eV per atom and 147 volumes by 2.2% on average."}, "notes": ["A learned potential took the relaxation's first steps, and DFT finished it. No distortion of lower symmetry was looked for, except any that an order of spins or orbitals brings, so the crystal may be unstable against one.", "The values with spin–orbit coupling rest on a further run, with no atom moved and the spins started along c. All the others leave it out. With Pa to Cm we haven't tested the coupling's effect on the formation energy against measurement, and it can differ much between functionals and between programs.", "The hull is built from a list of measured and predicted phases of these elements, in the same method. Most of those were relaxed by a learned potential and then loosely by DFT, which in a few left the potential's cell as it was.", "In our tests the cohesive energies of Th to Cm missed by up to 1 eV per atom.", "A label such as O1 counts that element's sites, in the structure's order.", "The formation energy is relative to bcc Ba, α-Np, black P (measured enthalpies usually start from red P or else from white P, which lies higher) and O₂ molecules.", "Our list of phases has no other structure of this formula, so none was compared.", "A partly filled 5f shell has several states in r²SCAN, and a calculation can end in one that is up to 0.1 eV per atom above the lowest, with another gap and another ranking of the magnetic orders.", "The moments on neptunium are the spins alone, without the orbital moment, which opposes the spin and is usually as large or larger. The real moments on neptunium, and their order, may be quite different, or they may vanish.", "Neptunium has no stable isotope, so this crystal is radioactive.", "With spin–orbit coupling a gap in r²SCAN is usually too narrow, so it needn't be nearer the real one than the gap without.", "r²SCAN can choose the wrong magnetic order, or give one to a crystal that really has none."], "caution": "Some of these results are doubtful; see the notes after them.", "structure": {"cell": {"a": 12.659, "b": 5.401, "c": 9.46, "beta": 102.44}, "sites": [["Ba", "4c", 0.25, 0.25, 0], ["Np", "4e", 0, 0.1855, 0.25], ["P", "8f", 0.0874, 0.2615, 0.6107], ["O", "8f", 0.0316, 0.1858, 0.9099], ["O", "8f", 0.1089, 0.4843, 0.1849], ["O", "8f", 0.1218, 0.2809, 0.4639], ["O", "8f", 0.1508, 0.0521, 0.7034]], "relaxed_in": "r²SCAN", "before_relaxation": {"source": "a calculated one from the Materials Project", "space_group": "C2/c", "cell": {"a": 12.816, "b": 5.436, "c": 9.537, "beta": 102.74}, "sites": [["Ba", "4c", 0.25, 0.25, 0], ["Np", "4e", 0, 0.1818, 0.25], ["P", "8f", 0.0877, 0.264, 0.611], ["O", "8f", 0.0307, 0.185, 0.9099], ["O", "8f", 0.1078, 0.4798, 0.184], ["O", "8f", 0.122, 0.2816, 0.4642], ["O", "8f", 0.1518, 0.0563, 0.7055]]}}, "values": {"formation_energy_eV_per_atom": -3.073, "energy_above_hull_meV_per_atom": 0, "cohesive_energy_eV_per_atom": 6.06, "band_gap_eV": 1.69, "gap_is_direct": true, "least_direct_gap_eV": 1.69, "density_g_per_cm3": 5.94, "volume_Å3_per_atom": 13.16, "magnetic_order": "antiferromagnetic", "kind_of_order_is_decided_in_this_method": false, "net_moment_μB_per_formula_unit": 0.0, "formation_energy_with_spin_orbit_eV_per_atom": -3.072, "band_gap_with_spin_orbit_eV": 1.55, "dimensions_of_bonding": 3, "is_polar": false, "nearest_neighbours_Å": {"P–O": 1.53, "Np–O": 2.29, "Ba–O": 2.73}, "neighbours": {"Ba": "12 O at 2.73 to 3.28 Å [2 more O at 3.44 Å]", "Np": "8 O at 2.29 to 2.49 Å [2 more O at 3.33 Å]", "P": "4 O (1 at 1.53, 1 at 1.54 and 2 at 1.55 Å)", "O1 and O2": "1 P at 1.53 to 1.54 Å, 1 Np at 2.29 to 2.49 Å and 1 Ba at 2.73 to 3.03 Å", "O3 and O4": "1 P at 1.55 Å, 1 Np at 2.32 to 2.42 Å and 2 Ba at 2.99 to 3.28 Å"}, "shortest_distances_of_other_pairs_Å": {"Ba–P": 3.64}, "lowest_mixture_of_other_formulas": [{"formula": "Np2O(PO4)2", "space_group": "Cmce", "share_of_atoms": 0.542, "formation_energy_eV_per_atom": -3.029, "structure_is_by_analogy": true}, {"formula": "Ba2P2O7", "space_group": "Pnma", "share_of_atoms": 0.458, "formation_energy_eV_per_atom": -3.018, "structure_is_from": "the Materials Project"}], "energy_above_that_mixture_meV_per_atom": -49}, "notes_on_the_results": {"notes": ["The lowest orders that were compared lie within 1 meV per magnetic atom of each other, so in this method the crystal would order only below about 10 K, if at all, unless other pairs of spins couple more strongly.", "Through its 12 O, Ba shares faces with 2 Np, edges with 2 Ba, 2 Np and 4 P, and corners with 4 Ba, 2 Np and 4 P. Through its 8 O, Np shares faces with 2 Ba, edges with 2 Ba and 2 P, and corners with 2 Ba and 4 P. Through its 4 O, P shares edges with 2 Ba and 1 Np, and corners with 2 Ba and 2 Np.", "The relaxed crystal is itself among the listed phases, one from the Materials Project, and the Materials Project or the COD lists a sample in its space group.", "The magnetic order is undecided, since the lowest states are too close to rank with confidence.", "The gap depends on the order: in r²SCAN and on the same k-points, another state, with a net moment of 3.0 μB per formula unit, has a gap that is 0.12 eV narrower.", "The band gap is direct, at the zone-boundary point k = (1, 0, −0.5). The valence bands are as high at the zone-boundary point k = (1, 0, 0), to within 0.01 eV. r²SCAN puts the filled 5f levels of neptunium too high and the empty ones too low, so the real gap may be much wider than r²SCAN's, as it was by 1.5 to 2 eV in our tests of three dioxides. Here k is in the reciprocal axes of the conventional cell."]}, "run_times": {"relaxation_and_ground_state": ["The learned potential PET-OMat, first guess at the structure, which DFT may not use (24 atoms): 11 s on 4 vCPUs (Intel Xeon).", "r²SCAN single point, 4 runs (24 atoms): from 16 s (24 k-points, light settings) to 63 s (30 k-points, spin-polarised) on 4 vCPUs (AMD EPYC), summing to 3.0 min.", "r²SCAN single point, 12 runs (spin-polarised): from 17 s (24 atoms, 36 k-points, light settings) to 81 s (24 atoms, 120 k-points) on 16 vCPUs (AMD EPYC), summing to 6.5 min.", "r²SCAN relaxation (24 atoms, 30 k-points, spin-polarised, 9 steps): 96 s on 16 vCPUs (AMD EPYC).", "r²SCAN single point with band energies, 3 runs (24 atoms, spin-polarised): from 35 s (24 k-points, bands at 12 k-points) to 2.2 min (120 k-points, bands at 77 k-points) on 16 vCPUs (AMD EPYC), summing to 4.3 min.", "r²SCAN+SOC single point with band energies, 2 runs (24 atoms, 24 k-points): 2.5 min (bands at 12 k-points) and 21 min (with a search for the band edges over many further k-points) on 16 vCPUs (AMD EPYC).", "Together these used 9.8 vCPU-hours."]}}